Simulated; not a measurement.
{"formula": "ZrS3", "space_group": "Cmcm", "property": "point defect", "of": {"defect": "O on S's site", "site": ["S", "4c", 0, 0.7233, 0.25]}, "method": {"name": "r²SCAN+rVV10 supercell at one k-point, searched from several starting structures in PBEsol, corrected for its size, and set against HSE06's band edges", "program": "VASP 6.6.1, with our DFT code for the band edges and the permittivity, and pydefect 0.10.1 for the correction"}, "notes": ["Charges from +2 to −2 were calculated, in a supercell of 48 atoms whose images lie 10.1 Å apart. There, at one mean-value k-point, away from Γ, VASP relaxed 20 defect structures with PBEsol, and then, with r²SCAN+rVV10, the best at each charge that the defect held. A relaxation stops, often at its first step in the second functional, once it is predicted to gain under 4 meV more in the first or 8 meV in the second, and that gain is counted. One that runs out of steps may have up to 50 meV left. The size correction (after Kumagai and Oba) uses a static permittivity of 5.6 to 15.1 by axis. Of two sites it is on the one that is lowest at a charge of 0, by 0.25 eV in PBEsol. Its other charges were started only there, and on another site its levels may differ.", "O₂ is taken as no richer than at 1000 K and 1 bar, and all else is at 0 K.", "An electron that might trap itself beside it wasn't sought. Only the nearest neighbours are listed, so longer bonds may be left out.", "The remaining notes are on the crystal's structure and ground state.", "The gap in r²SCAN+rVV10 is typically 20 to 30% too narrow, by our tests."], "caution": "Some of these results are doubtful; see the notes after them.", "values": {"host_band_gap_eV": 1.82, "stable_charges": [0], "transition_levels": [], "formation_energy_with_fermi_level_at_valence_band_top_eV": {"0": 1.32}, "formation_energy_with_fermi_level_in_mid_gap_eV": 1.32, "growth_for_these_energies": {"favours_the_defect": "most", "chemical_potentials_from_elements_at_0_K_eV": {"O": -2.84, "S": 0.0}, "in_equilibrium_with": ["elemental S", "solid ZrO₂ from the Materials Project"]}}, "structure": {"cell": {"a": 5.144, "b": 18.237, "c": 3.637}, "sites": [["Zr", "4c", 0, 0.1742, 0.25], ["S", "4c", 0, 0.7233, 0.25], ["S", "8g", 0.2015, 0.9118, 0.25]], "relaxed_in": "r²SCAN+rVV10", "starting_structure": "a calculated one from the Alexandria database"}, "ground_state": {"method": "r²SCAN+rVV10", "program": "our DFT code", "energy_above_hull_meV_per_atom": 7, "magnetic_order": "none"}, "notes_on_the_results": {"notes": ["Aligned by the mean electrostatic potential, HSE06's valence-band top lies 0.37 eV below r²SCAN+rVV10's, and its conduction-band bottom 0.19 eV above r²SCAN+rVV10's, whose gap is 1.27 eV with the supercell's settings. Unless it is said below, a deep level stays put while those edges move, so its depth changes by that edge's shift.", "The defect is neutral at every Fermi level, with no level in the gap.", "At a charge of 0, it has 3 Zr at 2.14 to 2.39 Å, where S had 4 Zr at 2.61 to 2.72 Å (of which 1 Zr is now 3.35 Å away), and lies 0.6 Å off the site.", "With the Fermi level at the valence-band top, the formation energy is 2.74 eV at a charge of +2. By these runs that charge is never stable, and in a larger cell the defect may not keep it.", "The remaining notes are on the crystal's structure and ground state.", "The crystal lies 7 meV per atom above another structure of this formula, one from the Materials Project in space group P2_1/m."], "on_the_method": {"known_error": "This sort of defect wasn't checked systematically, but donors' levels deeper than 0.1 eV were 0.4 eV from measured ones on average, and anion vacancies' 0.6 eV; formation energies were 0.5 eV off for Schottky and Frenkel pairs, nearly all in halides, and a like calculation of neutral oxygen vacancies was 0.8 eV off."}}, "run_times": {"this_property": ["Our DFT code, r²SCAN single point, 2 runs (8 atoms): 4 s (60 k-points) and 17 s (200 k-points) on 4 vCPUs.", "Our DFT code, r²SCAN single point with band energies, 2 runs (8 atoms, 60 k-points): 6 s (bands at 4 k-points) and 22 s (bands at 83 k-points) on 4 vCPUs.", "Our DFT code, HSE06 single point with band energies (8 atoms, 96 k-points, bands at 1 k-point): 38 s on 16 vCPUs (AMD EPYC).", "Our DFT code, r²SCAN single point with band energies (8 atoms, 140 k-points, bands at 4 k-points): 6 s on 4 vCPUs (AMD EPYC).", "Our DFT code, r²SCAN DFPT Γ-point phonons, permittivity and Born charges with their ground state (8 atoms, 120 k-points, further k-points of its own for the field's response): 26 s on 16 vCPUs (AMD EPYC).", "pydefect, finite-size charge corrections, 16 runs: 2 to 3 s each on 4 vCPUs (Intel Xeon), summing to 33 s.", "Its runs, timed or not, include those on the perfect crystal, and any on an element, but not those behind its hull of competing phases."]}}